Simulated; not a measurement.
{"formula": "NiFeO(PO4)", "space_group": "Pnma", "property": "relaxed structure and formation energy", "method": {"name": "r²SCAN+U (U = 2.4 eV on Ni and 2.5 eV on Fe)", "program": "dft", "known_error": "On oxides and halides with a U in our tests, it missed measured formation enthalpies by 0.03 eV per atom and volumes by 1% on average. Its competing phases and elements may have used any of our builds. Put on one zero, their energies agreed within 0.13 meV per atom in nine of ten, but about one magnetic run in fifty ended in another state."}, "notes": ["A learned potential took the relaxation's first steps, and DFT finished it. No distortion of lower symmetry was looked for, except any that an order of spins or orbitals brings, so the crystal may be unstable against one.", "The hull is built from a list of measured and predicted phases of these elements, in the same method. Most of those were relaxed by a learned potential and then loosely by DFT, which in a few left the potential's cell as it was.", "The energies of the metals with a U, and of O₂, F₂ and Cl₂, each have a shift that is fitted to measured formation enthalpies.", "A label such as O1 counts that element's sites, in the structure's order.", "The formation energy is relative to Ni's fitted energy, Fe's fitted energy, black P (measured enthalpies usually start from red P or else from white P, which lies higher) and O₂'s fitted energy.", "Our list of phases has no other structure of this formula, so none was compared.", "In our tests on oxides, the gap in r²SCAN with a U missed measured ones by 0.5 eV on average, and was about as often too wide as too narrow.", "r²SCAN+U can choose the wrong magnetic order, or give one to a crystal that really has none."], "structure": {"cell": {"a": 7.203, "b": 6.402, "c": 7.507}, "sites": [["Ni", "4a", 0, 0, 0], ["Fe", "4c", 0.1426, 0.25, 0.2924], ["P", "4c", 0.3699, 0.25, 0.8567], ["O", "4c", 0.0421, 0.25, 0.5268], ["O", "4c", 0.1923, 0.25, 0.9725], ["O", "4c", 0.3976, 0.25, 0.3535], ["O", "8d", 0.1327, 0.5568, 0.235]], "relaxed_in": "r²SCAN+U (U = 2.4 eV on Ni and 2.5 eV on Fe)", "before_relaxation": {"source": "a measured one from the Crystallography Open Database", "space_group": "Pnma", "cell": {"a": 7.188, "b": 6.392, "c": 7.485}, "sites": [["Ni", "4a", 0, 0, 0], ["Fe", "4c", 0.1443, 0.25, 0.2926], ["P", "4c", 0.3719, 0.25, 0.8576], ["O", "4c", 0.0436, 0.25, 0.5271], ["O", "4c", 0.1942, 0.25, 0.9748], ["O", "4c", 0.3988, 0.25, 0.3541], ["O", "8d", 0.1322, 0.5566, 0.2367]]}}, "values": {"formation_energy_eV_per_atom": -2.005, "energy_above_hull_meV_per_atom": 0, "band_gap_eV": 2.48, "gap_is_direct": false, "least_direct_gap_eV": 2.5, "density_g_per_cm3": 4.33, "volume_Å3_per_atom": 10.82, "magnetic_order": "antiferromagnetic", "kind_of_order_is_decided_in_this_method": true, "net_moment_μB_per_formula_unit": 0.0, "dimensions_of_bonding": 3, "is_polar": false, "nearest_neighbours_Å": {"P–O": 1.52, "Fe–O": 1.89, "Ni–O": 2.04}, "neighbours": {"Ni": "6 O (2 at 2.04, 2 at 2.08 and 2 at 2.13 Å) [NiO₆ octahedron, angles 73 to 107°]", "Fe": "6 O (5 at 1.89 to 2.08 and 1 at 2.43 Å) [FeO₆ octahedron, uneven bonds, angles 67 to 101°]", "P": "4 O (1 at 1.52, 2 at 1.54 and 1 at 1.55 Å)", "O1": "1 P at 1.52 Å and 1 Fe at 1.90 Å (P–O–Fe 148°)", "O2": "1 P at 1.55 Å, 2 Ni at 2.13 Å and 1 Fe at 2.43 Å", "O3": "2 Fe at 1.89 and 2.08 Å and 2 Ni at 2.08 Å", "O4": "1 P at 1.54 Å, 1 Fe at 2.01 Å and 1 Ni at 2.04 Å"}, "shortest_distances_of_other_pairs_Å": {"Ni–Fe": 2.9, "Ni–Ni": 3.2, "Fe–Fe": 3.66}, "lowest_mixture_of_other_formulas": [{"formula": "Ni3(PO4)2", "space_group": "P2_1/c", "share_of_atoms": 0.406, "formation_energy_eV_per_atom": -1.996, "structure_is_from": "the Materials Project"}, {"formula": "Ni3Fe4(PO4)6", "space_group": "P-1", "share_of_atoms": 0.385, "formation_energy_eV_per_atom": -2.129, "structure_is_from": "the Materials Project"}, {"formula": "Fe2O3", "space_group": "R-3c", "share_of_atoms": 0.208, "formation_energy_eV_per_atom": -1.703, "structure_is_from": "the Materials Project"}], "energy_above_that_mixture_meV_per_atom": -19}, "measured": ["Measured at an unlisted temperature: a = 7.188 Å, b = 6.392 Å and c = 7.485 Å (The European Physical Journal B 22, 429, 2001; COD 1525965). The relaxed volume is 0.7% larger. In the measured cell, the relaxed fractional coordinates put every atom within 0.03 Å of its measured place.", "Measured: volume 10.75 Å³/atom (diffraction)."], "notes_on_the_results": {"notes": ["Through its 6 O, Ni shares faces with 2 Fe, edges with 2 Ni, and corners with 2 Fe and 4 P. Through its 6 O, Fe shares faces with 2 Ni, and corners with 2 Ni, 2 Fe (Fe–O–Fe 134°) and 4 P. Through its 4 O, P shares corners with 4 Ni and 4 Fe.", "The relaxed crystal is itself among the listed phases, one from the Materials Project, and the Materials Project or the COD lists a sample in its space group.", "Occupations of the d shells' natural orbitals, out of 1 for each spin, with U = 2.5 eV on Fe and 2.4 eV on Ni: Ni, majority 1.00 × 4, 0.99 and minority 1.00 × 2, 0.99, 0.16, 0.11; Fe, majority 1.00 × 3, 0.99 × 2 and minority 0.27, 0.19, 0.13, 0.11, 0.08.", "The band gap is indirect, from the zone-boundary point k = (0.5, 0.5, 0) to a point near k = (0.45, 0.33, 0.45). The least direct gap lies at a point near k = (0.5, 0.45, 0.08). Here k is in the reciprocal axes of the conventional cell."]}, "run_times": {"relaxation_and_ground_state": ["The learned potential PET-OMat, first guess at the structure, which DFT may not use (32 atoms): 14 s on 4 vCPUs (Intel Xeon).", "r²SCAN+U single point, 9 runs (32 atoms): from 10 s (36 k-points, light settings) to 27 s (36 k-points, spin-polarised) on 4 vCPUs (AMD EPYC), summing to 3.0 min.", "r²SCAN+U single point, 35 runs (spin-polarised): from 8 s (32 atoms, 36 k-points, light settings) to 34 s (64 atoms, 18 k-points, light settings) on 16 vCPUs, summing to 9.9 min.", "r²SCAN+U relaxation, 2 runs (32 atoms, 36 k-points, spin-polarised): 23 s (6 steps) and 26 s (7 steps) on 16 vCPUs (AMD EPYC).", "r²SCAN+U single point with band energies, 4 runs (32 atoms, 120 k-points, spin-polarised): from 25 s (bands at 9 k-points) to 38 s (bands at 76 k-points) on 16 vCPUs (AMD EPYC), summing to 2.0 min.", "Together these used 3.6 vCPU-hours."]}}